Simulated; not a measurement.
{"layers_of": "SiH", "formula": "SiH", "series": "Only the coverage changes.", "face": "tetragonal MoSi₂(110)", "about": "Part of a network of reactions for the thermal atomic layer deposition of MoSi2 on itself. The slab was cut from the crystal at rev-vdW-DF2's lattice (a = 3.215, c = 7.867 Å), and is 6.8 Å thick, with its lowest 50% of atoms held and Mo and Si outermost. In rev-vdW-DF2 its surface energy is 8% above that of the lowest face that was tried, (112), at chemical potentials midway between those of the film's equilibria with its two neighbouring solids. In rev-vdW-DF2's tests of this slab with Cl, CO and an adatom, a finer k-mesh than the energies' moved an energy of adsorption by up to 0.005 eV (0.2%), a wider cell (where the site was the same) by 0.007 eV (0.3%), and more held layers by 0.04 eV (2.1%), where the percentages are of those energies' mean size. The film is taken to be this form of the crystal, though it may grow in another, or be amorphous.", "method": "Plane-wave PAW DFT in our DFT code. rev-vdW-DF2 made the structures and vibrations, from starts that learned potentials proposed, and r²SCAN+rVV10, optB88-vdW and RPBE are single points on those structures. optB88-vdW is close kin to rev-vdW-DF2, so their agreement shows little. RPBE has no dispersion, so it binds large fragments too weakly, to the slab and to each other. A star marks what is adsorbed. Energies are electronic, with no zero-point energy unless they say so. PET-MAD ran with D3 dispersion. The slab is Mo28Si56, with its lowest 42 atoms held, in a cell of 1.25 nm² by 25 Å, with a dipole correction. Its k-mesh is 2×2 shifted for structures and 3×3 for energies, which are extrapolated from a Gaussian smearing of 0.2 eV. Each energy had a search for lower electronic states. rev-vdW-DF2's also tested for a magnet, and the other methods have spin only where it found one. Each layer is the lowest that was found with every copy whole and touching the slab, and with no atom of the slab over about 1.8 Å from its site. It has to repeat with the cell, so an order that doesn't fit is missed. Copies may not come within bonding distance, of about 1.25 single bonds, except by metal, Si or B atoms, or as bare P. Nothing here tests a layer against breaking up, or against a compound of the film.", "known_errors": ["Against 9 binding energies of H, O and small molecules on Ru, Rh and Ir, derived from measurements, the mean absolute error was 0.33 eV (29% of the mean size) in rev-vdW-DF2, 0.49 (43%) in r²SCAN+rVV10, 0.33 (29%) in optB88-vdW and 0.29 (25%) in RPBE. In rev-vdW-DF2, all of them were too strong. RPBE's error is mostly that of NH₃ and two alkanes, which it binds too weakly or not at all. In rev-vdW-DF2, 7 differences between them of over 0.2 eV (0.61 on average) were 25% off, and 100% had the right sign. So rev-vdW-DF2 missed our pass mark (0.2 eV and 25%, with differences under 50% off and 85% right in sign). Trends between faces are barely tested. No measured case had a halogen, a precursor or a large ligand, or was on Mo or a compound.", "Against the 7 densest layers seen in vacuum on Ru and Rh, the mean absolute error was 0.10 of a layer (17% of the mean size) in rev-vdW-DF2, 0.14 (23%) in r²SCAN+rVV10, 0.10 (17%) in optB88-vdW and 0.08 (14%) in RPBE. Ours end where one more molecule binds by under 30 kT, partly at assumed temperatures, and Cl's and Br's were 56% and 31% too dense in rev-vdW-DF2, though slow sticking may limit the measured ones. Against 2 measured falls of binding with coverage on Ru, the mean absolute error was 0.18 eV (41% of the mean size) in rev-vdW-DF2, 0.15 (34%) in r²SCAN+rVV10, 0.18 (40%) in optB88-vdW and 0.07 (16%) in RPBE. So rev-vdW-DF2 met our pass mark (20% in the layers, and 0.2 eV and 50% in the falls). No measured case was of a large ligand, or on Mo or a compound.", "For 42 random fragments and faces, a search twice as long from another seed differed by 0.010 eV a copy on average over 216 counts (4% of their mean change with coverage), and 0.24 at worst, where no atom of the slab had moved by over 0.8 Å. Where one had, it was 0.037 eV a copy on average over 69 counts (11% of their mean change with coverage), and 0.23 at worst.", "In 54 random cases with no spin in the narrower cells, VASP's r²SCAN+rVV10 gave the changes in a copy's mean energy with coverage within 0.011 eV of this program's on average (2.4% of their mean size), and 0.05 eV at worst."], "search": "At each count the learned potential PET-MAD began 64 to 96 relaxations, of ordered and random arrangements and of changes to the lowest. Another learned potential also ranked the lowest, with short anneals. DFT relaxed up to 4 of each count, and a lower one may exist.", "reaction": "SiH4(g) → SiH* + 1.5 H2(g)", "how_to_read": "A further copy's energy is the mean for those added since the row before. Structures have z from the clean slab's highest atom. Distances between copies leave out H. Only the last listed copy vibrates, with everything else still, and it needn't be a typical one.", "clean_face_in_rev-vdW-DF2": {"sides_Å": [[12.02, 0.0], [-6.0, 10.42]], "repeats_of_its_smallest_cell": 7, "work_function_eV": 4.45, "highest_atoms_Å": "Si -1.30 7.20 -2.26; Si -4.73 10.17 -2.26; Si 2.13 4.22 -2.26; Si 2.99 8.68 -2.26; Si 5.56 1.24 -2.26; Si 6.42 5.71 -2.26; Si 9.86 2.73 -2.26; Si 0.45 9.17 -2.26; Si 3.02 1.73 -2.26; Si 3.88 6.20 -2.26; Si 10.75 0.25 -2.26; Si 7.31 3.22 -2.26; Si -3.84 7.69 -2.26; Si -0.41 4.71 -2.26; Mo -2.14 9.67 -2.31; Mo 0.43 2.23 -2.31; Mo 1.29 6.70 -2.31; Mo 8.16 0.74 -2.31; Mo 4.72 3.72 -2.31; Mo 5.58 8.19 -2.31; Mo -3.00 5.21 -2.31; Si -0.90 9.43 0.00; Si 1.68 1.99 0.00; Si 2.54 6.45 0.00; Si 9.40 0.50 0.00; Si 5.97 3.48 0.00; Si 6.83 7.94 0.00; Si -1.76 4.97 0.00; Si 0.04 6.94 0.00; Si -3.39 9.92 0.00; Si 3.48 3.96 0.00; Si 4.34 8.43 0.00; Si 6.91 0.99 0.00; Si 7.77 5.45 0.00; Si -0.82 2.48 0.00; Mo -2.57 7.44 -0.11; Mo 0.00 0.00 -0.11; Mo 0.86 4.46 -0.11; Mo 1.72 8.93 -0.11; Mo 4.29 1.49 -0.11; Mo 5.15 5.95 -0.11; Mo 8.59 2.98 -0.11"}, "layers": [{"copies": 1, "per_nm²": 0.8, "each_further_copy_eV": {"rev-vdW-DF2": -0.74, "r²SCAN+rVV10": -0.79, "optB88-vdW": -0.62, "RPBE": -0.41, "range": "0.38 eV, 59% of their mean size (0.17 eV without RPBE)", "signs": "agree"}, "in_rev-vdW-DF2": {"copies_by_their_bonds": {"Si to 2 Mo and 2 Si": 1}, "bonds_to_the_slab_Å": {"Si–Mo": "2.85 to 2.87", "Si–Si": "2.26"}, "mean_bader_charge_e": -0.29, "work_function_eV": 4.48, "largest_move_of_a_slab_atom_Å": 0.22, "the_last_copy's_wavenumbers_cm-1": "92 285 370 394 459 2097", "structure_Å": "Si 5.59 8.20 1.70; H 5.58 8.19 3.20"}}, {"copies": 3, "per_nm²": 2.4, "each_further_copy_eV": {"rev-vdW-DF2": -0.56, "r²SCAN+rVV10": -0.58, "optB88-vdW": -0.42, "RPBE": -0.24, "range": "0.34 eV, 76% of their mean size (0.16 eV without RPBE)", "signs": "agree"}, "mean_of_all_copies_eV": {"rev-vdW-DF2": -0.62, "r²SCAN+rVV10": -0.65, "optB88-vdW": -0.49, "RPBE": -0.29}, "in_rev-vdW-DF2": {"copies_by_their_bonds": {"Si to 2 Mo and 2 Si": 2, "Si to 1 Mo and 2 Si": 1}, "bonds_to_the_slab_Å": {"Si–Mo": "2.62 to 3.01", "Si–Si": "2.29 to 2.50"}, "to_the_nearest_other_copy_Å": "2.42 to 3.89", "contacts_of_bonding_length_between_copies": {"Si–Si": 1}, "mean_bader_charge_e": -0.11, "work_function_eV": 4.59, "largest_move_of_a_slab_atom_Å": 0.37, "the_last_copy_is_bonded": "Si to 2 Mo and 2 Si", "the_last_copy's_wavenumbers_cm-1": "138 276 283 414 516 2039", "structure_Å": "Si 3.61 9.51 1.80; H 3.54 10.28 3.10; Si 0.36 1.84 1.74; H 0.49 2.13 3.20; Si 5.41 7.88 1.81; H 6.22 7.98 3.07"}}, {"copies": 7, "per_nm²": 5.6, "each_further_copy_eV": {"rev-vdW-DF2": -0.65, "r²SCAN+rVV10": -0.61, "optB88-vdW": -0.52, "RPBE": -0.29, "range": "0.36 eV, 70% of their mean size (0.13 eV without RPBE)", "signs": "agree"}, "mean_of_all_copies_eV": {"rev-vdW-DF2": -0.64, "r²SCAN+rVV10": -0.63, "optB88-vdW": -0.51, "RPBE": -0.29}, "in_rev-vdW-DF2": {"copies_by_their_bonds": {"Si to 1 Mo and 1 Si": 3, "Si to 1 Mo and 2 Si": 2, "Si to 2 Mo and 2 Si": 2}, "bonds_to_the_slab_Å": {"Si–Mo": "2.57 to 2.88", "Si–Si": "2.25 to 2.88"}, "to_the_nearest_other_copy_Å": "2.31 to 3.94", "contacts_of_bonding_length_between_copies": {"Si–Si": 5}, "mean_bader_charge_e": -0.09, "work_function_eV": 4.62, "largest_move_of_a_slab_atom_Å": 0.3, "the_last_copy_is_bonded": "Si to 2 Mo and 2 Si", "the_last_copy's_wavenumbers_cm-1": "123 272 371 444 494 2110", "structure_Å": "Si 1.86 7.31 1.98; H 0.82 6.98 3.01; Si 8.91 -0.84 2.13; H 8.14 -0.27 3.30; Si 3.88 5.97 2.18; H 3.61 4.72 2.98; Si 6.47 2.21 1.62; H 6.44 2.19 3.12; Si 5.31 9.47 2.23; H 5.70 10.11 3.54; Si 5.86 7.15 2.29; H 7.00 6.50 3.04; Si 0.41 2.15 1.64; H 0.40 2.22 3.14"}}, {"copies": 10, "per_nm²": 8.0, "each_further_copy_eV": {"rev-vdW-DF2": -0.58, "r²SCAN+rVV10": -0.56, "optB88-vdW": -0.42, "RPBE": -0.13, "range": "0.45 eV, 107% of their mean size (0.16 eV without RPBE)", "signs": "agree"}, "mean_of_all_copies_eV": {"rev-vdW-DF2": -0.62, "r²SCAN+rVV10": -0.61, "optB88-vdW": -0.48, "RPBE": -0.24}, "in_rev-vdW-DF2": {"copies_by_their_bonds": {"Si to 1 Mo and 1 Si": 4, "H to 1 Mo; Si to 1 Mo and 2 Si": 2, "Si to 2 Mo and 2 Si": 2, "Si to 1 Mo and 2 Si": 2}, "bonds_to_the_slab_Å": {"H–Mo": "1.83 to 1.84", "Si–Mo": "2.52 to 2.97", "Si–Si": "2.25 to 2.93"}, "to_the_nearest_other_copy_Å": "2.29 to 3.63", "contacts_of_bonding_length_between_copies": {"Si–Si": 7}, "mean_bader_charge_e": -0.07, "work_function_eV": 4.51, "largest_move_of_a_slab_atom_Å": 0.23, "the_last_copy_is_bonded": "H to 1 Mo; Si to 1 Mo and 2 Si", "the_last_copy's_wavenumbers_cm-1": "144 233 283 396 884 1362", "structure_Å": "Si 1.62 5.31 2.26; H 1.21 4.64 3.55; Si 1.53 0.66 1.87; H -0.14 0.07 1.74; Si 10.87 3.84 1.76; H 11.07 3.21 3.11; Si 1.12 7.64 2.33; H 0.02 8.24 3.17; Si 4.04 5.16 2.22; H 4.83 4.34 3.21; Si 3.04 8.87 2.20; H 3.39 10.11 2.98; Si 3.83 -0.17 1.82; H 4.20 -0.74 3.16; Si 6.51 2.26 1.68; H 6.48 2.17 3.17; Si 4.92 7.33 2.11; H 6.09 7.79 2.95; Si -2.97 5.49 2.00; H -2.39 7.15 1.74"}}, {"copies": 14, "per_nm²": 11.2, "each_further_copy_eV": {"rev-vdW-DF2": -0.46, "r²SCAN+rVV10": -0.36, "optB88-vdW": -0.32, "RPBE": -0.1, "range": "0.36 eV, 116% of their mean size (0.14 eV without RPBE)", "signs": "agree"}, "mean_of_all_copies_eV": {"rev-vdW-DF2": -0.57, "r²SCAN+rVV10": -0.54, "optB88-vdW": -0.44, "RPBE": -0.2}, "in_rev-vdW-DF2": {"copies_by_their_bonds": {"Si to 1 Mo and 1 Si": 10, "Si to 1 Mo and 2 Si": 3, "Si to 2 Mo and 2 Si": 1}, "bonds_to_the_slab_Å": {"Si–Mo": "2.53 to 3.09", "Si–Si": "2.36 to 2.91"}, "to_the_nearest_other_copy_Å": "2.32 to 2.47", "contacts_of_bonding_length_between_copies": {"Si–Si": 17, "H–Si": 1}, "mean_bader_charge_e": -0.04, "work_function_eV": 4.7, "largest_move_of_a_slab_atom_Å": 0.34, "the_last_copy_is_bonded": "Si to 1 Mo and 1 Si", "the_last_copy's_wavenumbers_cm-1": "223 286 326 546 687 2060", "structure_Å": "Si -3.07 5.62 1.72; H -2.40 5.32 3.02; Si 3.03 8.76 2.21; H 1.93 9.21 3.35; Si 1.43 -0.15 2.35; H 1.02 -0.41 3.78; Si 5.68 1.06 2.32; H 5.16 1.03 3.73; Si 1.22 3.27 2.10; H 0.16 2.89 3.09; Si 6.67 6.51 2.13; H 6.19 6.58 3.56; Si 0.58 9.31 2.16; H -0.11 8.24 2.96; Si -3.45 8.17 2.12; H -2.73 7.92 3.44; Si 2.95 1.67 2.31; H 3.36 2.15 3.68; Si 1.53 5.57 2.08; H 0.54 6.28 2.95; Si 3.75 6.44 2.32; H 4.10 5.90 3.68; Si -2.47 2.25 2.31; H -1.89 3.22 3.31; Si 7.27 2.81 2.36; H 7.16 4.01 3.29; Si 10.58 0.13 2.34; H 11.02 0.14 3.78"}}, {"copies": 15, "per_nm²": 12.0, "each_further_copy_eV": {"rev-vdW-DF2": -0.14, "r²SCAN+rVV10": -0.07, "optB88-vdW": 0.01, "RPBE": 0.45, "range": "0.59 eV, 352% of their mean size (0.15 eV without RPBE)", "signs": "differ, but only by RPBE's"}, "mean_of_all_copies_eV": {"rev-vdW-DF2": -0.54, "r²SCAN+rVV10": -0.5, "optB88-vdW": -0.41, "RPBE": -0.16}, "in_rev-vdW-DF2": {"copies_by_their_bonds": {"Si to 1 Mo and 1 Si": 12, "Si to 1 Mo and 2 Si": 2, "Si to 2 Mo and 2 Si": 1}, "bonds_to_the_slab_Å": {"Si–Mo": "2.53 to 2.77", "Si–Si": "2.31 to 2.91"}, "to_the_nearest_other_copy_Å": "2.30 to 2.98", "contacts_of_bonding_length_between_copies": {"Si–Si": 16}, "mean_bader_charge_e": -0.04, "work_function_eV": 4.64, "largest_move_of_a_slab_atom_Å": 0.24, "the_last_copy_is_bonded": "Si to 1 Mo and 2 Si", "the_last_copy's_wavenumbers_cm-1": "219 276 345 602 725 2082", "structure_Å": "Si -3.63 4.27 2.15; H -2.41 4.59 2.96; Si 3.10 8.73 2.37; H 2.77 9.05 3.80; Si 1.20 -0.43 2.24; H 0.33 -0.48 3.51; Si 5.64 0.96 2.35; H 5.25 1.37 3.74; Si 1.06 3.17 2.15; H -0.16 2.85 2.96; Si -1.24 7.43 2.07; H -1.30 6.34 3.10; Si 6.75 6.04 2.33; H 6.25 5.79 3.73; Si 4.72 3.72 1.70; H 4.73 3.72 3.19; Si 0.34 9.13 2.37; H 0.67 8.81 3.80; Si -3.77 7.87 2.24; H -2.90 7.92 3.51; Si 2.69 1.40 2.33; H 3.19 1.65 3.73; Si 1.68 5.38 2.22; H 0.83 6.15 3.17; Si 3.80 6.48 2.35; H 4.20 6.07 3.74; Si -4.26 2.06 2.22; H -3.40 1.29 3.18; Si 10.68 0.02 2.07; H 10.75 1.10 3.10"}}, {"copies": 16, "per_nm²": 12.8, "each_further_copy_eV": {"rev-vdW-DF2": 1.11, "r²SCAN+rVV10": 1.16, "optB88-vdW": 1.34, "RPBE": 1.49, "range": "0.38 eV, 30% of their mean size (0.23 eV without RPBE)", "signs": "agree"}, "mean_of_all_copies_eV": {"rev-vdW-DF2": -0.44, "r²SCAN+rVV10": -0.4, "optB88-vdW": -0.3, "RPBE": -0.06}, "in_rev-vdW-DF2": {"copies_by_their_bonds": {"Si to 1 Mo and 1 Si": 9, "Si to 1 Mo and 2 Si": 5, "Si to 2 Mo and 2 Si": 2}, "bonds_to_the_slab_Å": {"Si–Mo": "2.58 to 2.82", "Si–Si": "2.30 to 2.90"}, "to_the_nearest_other_copy_Å": "2.28 to 2.95", "contacts_of_bonding_length_between_copies": {"Si–Si": 20}, "mean_bader_charge_e": -0.05, "work_function_eV": 4.7, "largest_move_of_a_slab_atom_Å": 0.29, "the_last_copy_is_bonded": "Si to 1 Mo and 1 Si", "the_last_copy's_wavenumbers_cm-1": "213 309 340 503 699 2038", "structure_Å": "Si -3.16 5.27 1.71; H -2.57 5.13 3.07; Si 3.08 8.77 2.37; H 2.79 8.91 3.84; Si 1.30 -0.26 2.38; H 1.01 -0.29 3.86; Si 5.72 1.02 2.35; H 5.26 1.30 3.75; Si 1.25 3.20 2.18; H 0.22 2.82 3.20; Si -1.08 7.56 2.09; H -1.20 6.68 3.30; Si 6.67 6.24 2.18; H 6.30 5.84 3.59; Si 4.66 3.73 1.70; H 4.70 3.77 3.19; Si 0.47 9.24 2.37; H 0.68 8.94 3.83; Si -3.75 8.04 2.26; H -3.11 7.77 3.61; Si 2.87 1.47 2.31; H 3.28 1.76 3.73; Si 1.70 5.44 2.20; H 0.84 6.14 3.21; Si 3.81 6.53 2.31; H 4.23 6.11 3.70; Si -2.29 2.23 2.31; H -1.78 3.20 3.35; Si 7.46 2.61 2.31; H 7.28 3.75 3.29; Si 10.66 0.09 2.27; H 11.02 0.21 3.72"}}, {"copies": 17, "per_nm²": 13.6, "each_further_copy_eV": {"rev-vdW-DF2": 1.31, "r²SCAN+rVV10": 1.38, "optB88-vdW": 1.67, "RPBE": 1.65, "range": "0.36 eV, 24% of their mean size (0.36 eV without RPBE)", "signs": "agree"}, "mean_of_all_copies_eV": {"rev-vdW-DF2": -0.34, "r²SCAN+rVV10": -0.3, "optB88-vdW": -0.18, "RPBE": 0.04}, "in_rev-vdW-DF2": {"copies_by_their_bonds": {"Si to 1 Mo and 1 Si": 11, "Si to 1 Mo and 2 Si": 5, "Si to 2 Mo and 2 Si": 1}, "bonds_to_the_slab_Å": {"Si–Mo": "2.55 to 2.85", "Si–Si": "2.35 to 2.88"}, "to_the_nearest_other_copy_Å": "2.29 to 2.54", "contacts_of_bonding_length_between_copies": {"Si–Si": 27}, "mean_bader_charge_e": -0.05, "work_function_eV": 4.5, "largest_move_of_a_slab_atom_Å": 0.34, "the_last_copy_is_bonded": "Si to 1 Mo and 1 Si", "the_last_copy's_wavenumbers_cm-1": "206 309 358 480 659 2015", "structure_Å": "Si 0.70 3.14 2.12; H -0.04 3.60 3.35; Si -3.13 5.37 1.76; H -2.51 5.22 3.12; Si 3.56 8.39 2.38; H 3.31 9.10 3.69; Si 5.64 1.60 2.29; H 5.16 0.97 3.57; Si 1.47 5.60 2.11; H 1.45 5.00 3.50; Si -1.39 8.17 2.35; H -1.74 7.50 3.66; Si 6.40 5.61 2.17; H 6.32 6.45 3.42; Si 5.82 9.07 2.05; H 6.19 9.14 3.53; Si -3.89 8.23 2.13; H -3.86 7.72 3.54; Si 3.08 2.86 2.10; H 3.95 2.90 3.36; Si 0.87 7.82 2.34; H 1.25 8.07 3.78; Si 3.82 6.07 2.21; H 4.24 5.35 3.47; Si -2.55 10.29 2.24; H -3.18 11.09 3.37; Si -2.64 1.83 2.36; H -2.49 2.50 3.70; Si 7.73 0.18 2.27; H 7.14 -0.35 3.55; Si 7.10 3.41 2.47; H 7.61 3.41 3.88; Si 11.58 1.10 2.19; H 12.05 0.90 3.61"}}, {"copies": 21, "per_nm²": 16.8, "each_further_copy_eV": {"rev-vdW-DF2": 1.81, "r²SCAN+rVV10": 1.89, "optB88-vdW": 2.15, "RPBE": 2.14, "range": "0.34 eV, 17% of their mean size (0.34 eV without RPBE)", "signs": "agree"}, "mean_of_all_copies_eV": {"rev-vdW-DF2": 0.07, "r²SCAN+rVV10": 0.12, "optB88-vdW": 0.26, "RPBE": 0.44}, "in_rev-vdW-DF2": {"copies_by_their_bonds": {"Si to 1 Mo and 1 Si": 14, "Si to 2 Mo and 2 Si": 5, "Si to 1 Mo and 2 Si": 2}, "bonds_to_the_slab_Å": {"Si–Mo": "2.55 to 3.18", "Si–Si": "2.40 to 2.77"}, "to_the_nearest_other_copy_Å": "2.43 to 2.59", "contacts_of_bonding_length_between_copies": {"Si–Si": 55}, "mean_bader_charge_e": -0.04, "work_function_eV": 4.48, "largest_move_of_a_slab_atom_Å": 0.57, "the_last_copy_is_bonded": "Si to 1 Mo and 1 Si", "the_last_copy's_wavenumbers_cm-1": "256 285 317 612 636 2054", "structure_Å": "Si -0.58 4.69 2.30; H -0.26 4.68 3.77; Si 0.37 1.97 1.95; H 0.31 2.14 3.47; Si -3.00 5.18 1.82; H -2.98 5.16 3.34; Si 3.16 8.53 2.47; H 2.75 8.57 3.92; Si 1.50 -0.37 2.48; H 1.16 -0.27 3.94; Si 5.83 1.28 2.44; H 5.48 1.35 3.90; Si 2.21 4.22 2.36; H 1.86 4.34 3.81; Si -1.22 7.12 2.34; H -1.51 7.10 3.82; Si 6.62 5.68 2.32; H 6.26 5.74 3.78; Si 5.58 8.26 1.93; H 5.68 8.16 3.44; Si 4.70 3.66 1.87; H 4.79 3.73 3.37; Si 0.15 9.13 2.44; H 0.50 9.07 3.91; Si -3.92 7.68 2.38; H -3.64 7.53 3.86; Si 2.80 1.86 2.46; H 3.19 1.81 3.91; Si 1.29 6.74 1.87; H 1.19 6.68 3.38; Si 3.74 6.15 2.36; H 4.14 6.05 3.80; Si -2.09 10.01 2.04; H -2.06 9.90 3.57; Si -2.05 2.68 2.37; H -2.31 2.81 3.86; Si 8.08 0.39 2.03; H 8.06 0.54 3.56; Si 7.24 3.26 2.36; H 7.57 3.25 3.83; Si 10.49 0.26 2.48; H 10.85 0.18 3.95"}}], "denser_layers": "With 22 copies PET-MAD's relaxations left no such layer: a copy broke up (31 starts); two copies came within bonding distance (1 start). DFT didn't try that count. So the last row is where the search ended, and a real layer may saturate before or after it.", "lower_structures": ["In rev-vdW-DF2, with 14 in the cell, a start in which a copy broke up ended 0.11 eV a cell lower, so that layer is at best metastable."], "whether_the_methods_agree_on_further_copies": {"margin_eV": 0.05, "on_each_member's_sign": {"agree": 8, "disagree": 1}, "on_each_pair's_order": {"agree": 32, "disagree": 0, "too_close_to_tell": 4}}, "run_times": ["a search for a fragment's layers with the learned potential PET-MAD (140 atoms): 5,752 s on 16 vCPUs (Intel Xeon).", "anneals by molecular dynamics, and relaxations with a learned potential, and not DFT, 9 runs (86 to 126 atoms): 111 to 172 s each on one shared H100.", "relaxations with a learned potential, and not DFT, 9 runs (86 to 126 atoms): 1 to 3 s each on one shared H100.", "rev-vdW-DF2 relaxation of a slab in our DFT code, 37 runs (84 to 126 atoms): 23 to 410 s each on 16 vCPUs (AMD EPYC, Intel Xeon).", "rev-vdW-DF2 single point on a slab in our DFT code, with a search for lower electronic states, 11 runs (84 to 126 atoms): 23 to 863 s each on 16 vCPUs (AMD EPYC, Intel Xeon).", "r²SCAN+rVV10 single point on a slab in our DFT code, with a search for lower electronic states, 10 runs (84 to 126 atoms): 89 to 443 s each on 16 vCPUs (AMD EPYC, Intel Xeon).", "optB88-vdW single point on a slab in our DFT code, with a search for lower electronic states, 10 runs (84 to 126 atoms): 34 to 142 s each on 16 vCPUs (AMD EPYC, Intel Xeon).", "RPBE single point on a slab in our DFT code, with a search for lower electronic states, 10 runs (84 to 126 atoms): 33 to 65 s each on 16 vCPUs (AMD EPYC, Intel Xeon).", "rev-vdW-DF2 force constants of an adsorbate by finite differences in our DFT code, 9 runs (86 to 126 atoms): 124 to 612 s each on 16 vCPUs (AMD EPYC, Intel Xeon)."]}